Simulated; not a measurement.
{"formula": "NaPmS2", "space_group": "R-3m", "property": "refractive index and optical absorption", "method": {"name": "r²SCAN by independent particles, moved to HSE06's gap, without excitons, local fields, phonons or spin–orbit coupling", "program": "our DFT code", "known_error": "We have no test with 4f electrons held in the core, and in our tests on 54 other crystals with direct gaps over 1.2 eV, it missed the refractive index measured below the gap by 3% on average."}, "notes": ["The 4f electrons of Pm are held in the core, so every transition from or to them is missing, and the real crystal can absorb light below these onsets.", "The onsets share the error of HSE06's gap. In our tests on six semiconductors with 4f electrons in the core, HSE06's gap was narrower than the measured one, mostly an edge of absorption, by 0.35 eV on average and by up to 0.6.", "Coordinates of k are in the reciprocal axes of the conventional cell.", "The remaining notes are on the crystal's structure and ground state.", "Pm is calculated as trivalent, with its 4f electrons held in the core, so their moment and levels are left out. Its PAW file is pslibrary's, regenerated with an added f projector that was set by agreement with VASP.", "The gap in r²SCAN is usually too narrow, but the 4f levels that are left out, above all Pr's and Tb's, can really lie inside a wide gap, and make the real one narrower still."], "caution": "The crystal's structure or ground state is in some doubt; see the notes after the results.", "values": {"refractive_index_at_long_wavelengths": 2.23, "electronic_permittivity": 4.99, "refractive_index_at_589_nm": 2.35, "refractive_index_at_589_nm_by_polarisation": {"across c": 2.4, "along c": 2.25}, "birefringence_at_long_wavelengths": 0.122, "birefringence_at_589_nm": 0.151, "abbe_number": 14, "onset_of_direct_absorption_at_1_per_μm_eV": 3.79, "onset_above_band_gap_eV": 0.69, "onset_of_direct_absorption_at_10_per_μm_eV": 3.82, "direct_absorption_at_589_nm_per_μm": 0, "efficiency_of_an_ideal_solar_cell_0.5_μm_thick_by_direct_absorption_percent": 0.2}, "structure": {"cell": {"a": 4.092, "c": 19.912}, "sites": [["Na", "3a", 0, 0, 0], ["Pm", "3b", 0, 0, 0.5], ["S", "6c", 0, 0, 0.2447]], "relaxed_in": "r²SCAN", "starting_structure": "a calculated one from the Alexandria database"}, "ground_state": {"method": "r²SCAN", "program": "our DFT code", "energy_above_hull_meV_per_atom": 0, "magnetic_order_without_4f_moments": "none"}, "notes_on_the_results": {"notes": ["Every transition is moved up by 0.60 eV, which makes the least direct gap 3.79 eV, as in HSE06. The band gap in HSE06 is 3.10 eV, and without phonons nothing is absorbed between the two.", "The transition across r²SCAN's least direct gap, at the zone-boundary point k = (0, 0.5, 1), is allowed: its Kane energy 2|p|²/m is 3.84 eV, as a mean over polarisations (4.0 across c and 3.5 along c). That is summed over the 2 transitions within about 0.03 eV of the lowest.", "Up to 11 eV, the mean ε₂, smoothed by 0.1 eV, has peaks of 8.2 at 4.5 eV, 10 at 7.0 eV and 9.0 at 7.6 eV.", "Sunlight (AM1.5G) offers 1.4 mA/cm² above the band gap of 3.10 eV, of which a film 500 nm thick on a mirror, with no reflection at its front, absorbs 0.1 by direct transitions. With only the radiative loss of a perfect absorber with that gap, a film's efficiency would be 0.2%. With so indirect a gap a real film also absorbs with a phonon's help, as silicon does, and could be far more efficient.", "The remaining notes are on the crystal's structure and ground state.", "Learned potentials relaxed some other structures of this formula and put them higher, and DFT didn't calculate them, so one may still be lower."]}, "run_times": {"this_property": ["Our DFT code, HSE06 single point with band energies (4 atoms, 108 k-points, bands at 2 k-points): 26 s on 16 vCPUs (Intel Xeon).", "Our DFT code, r²SCAN single point with independent-particle optics (4 atoms, 196 k-points, 40 bands, k·p interpolation between the k-points): 25 s on 4 vCPUs (Intel Xeon).", "Our DFT code, r²SCAN single point with independent-particle optics (4 atoms, 196 k-points, 1 k-point for the optics, 14 empty bands): 8 s on 4 vCPUs (Intel Xeon).", "Together these used 9.1 vCPU-minutes."]}}